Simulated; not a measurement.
{"formula": "In3HfF7", "space_group": "Cm", "property": "electric field gradients and quadrupole couplings", "method": {"name": "r²SCAN", "program": "dft", "known_error": "In our tests on 74 crystals, 83 quadrupole couplings of various elements lay typically 10% from the measured ones, and within 25% four times in five, though small ones can be far off."}, "notes": ["The gradients are for atoms at rest. Vzz is the tensor's principal value of largest size. A coupling is the size of eQVzz/h, for the isotope's tabulated quadrupole moment Q (Stone, IAEA, INDC(NDS)-0833, 2021). A site's number counts its element's sites in the structure's order.", "Spin–orbit coupling is left out, which can move the gradients at and beside In and Hf. In our tests it moved some heavy elements' by next to nothing, and Bi's in Bi₂Se₃ by over half.", "The remaining notes are on the crystal's structure and ground state.", "The gap of a halide in r²SCAN is typically 25 to 35% too narrow, by our tests."], "caution": "Some of these results are doubtful; see the notes after them.", "structure": {"cell": {"a": 8.403, "b": 8.125, "c": 7.126, "beta": 115.85}, "sites": [["In", "2a", 0, 0, 0], ["In", "4b", 0.0186, 0.2328, 0.5339], ["Hf", "2a", 0.5447, 0, 0.1023], ["F", "2a", 0.018, 0, 0.3307], ["F", "2a", 0.4137, 0, 0.2831], ["F", "2a", 0.6963, 0, 0.9519], ["F", "4b", 0.197, 0.3234, 0.3047], ["F", "4b", 0.3905, 0.1781, 0.9299]], "relaxed_in": "r²SCAN", "starting_structure": "a calculated one from the Alexandria database"}, "values": {"sites": {"In1": {"Vzz_1e21_V_per_m2": -12.1, "asymmetry": 0.24, "Vzz_axis": "at 19° to its shortest bond (to F)", "isotope": "115In", "quadrupole_coupling_size_MHz": 226, "highest_NQR_line_MHz": 37.4}, "In2": {"Vzz_1e21_V_per_m2": -7.07, "asymmetry": 0.14, "Vzz_axis": "at 18° to its shortest bond (to F)", "isotope": "115In", "quadrupole_coupling_size_MHz": 132, "highest_NQR_line_MHz": 22.0}, "Hf": {"Vzz_1e21_V_per_m2": 4.5, "asymmetry": 0.98, "isotope": "177Hf", "quadrupole_coupling_size_MHz": 366, "highest_NQR_line_MHz": 70.4}, "F1": {"Vzz_1e21_V_per_m2": -5.74, "asymmetry": 0.49}, "F2": {"Vzz_1e21_V_per_m2": 2.11, "asymmetry": 0.99}, "F3": {"Vzz_1e21_V_per_m2": 4.45, "asymmetry": 0.23}, "F4": {"Vzz_1e21_V_per_m2": 3.46, "asymmetry": 0.52}, "F5": {"Vzz_1e21_V_per_m2": 2.41, "asymmetry": 0.59}}}, "ground_state": {"method": "r²SCAN", "program": "dft", "energy_above_hull_meV_per_atom": 56, "magnetic_order": "none"}, "notes_on_the_results": {"notes": ["By Löwdin's projections, In1's p orbital along the axis of Vzz holds 0.34 electrons, and the two across it 0.18 each on average; In2's p orbital along the axis of Vzz holds 0.26 electrons, and the two across it 0.20 each on average. These counts move charge from anions to cations, so they compare only between sites with like neighbours, and to about 0.03 electron. In our tests an imbalance of under 0.2 electron followed the gradient poorly.", "Where the asymmetry is near 1, Vzz's sign and axis say little.", "The remaining notes are on the crystal's structure and ground state.", "The crystal's relaxation moved far from the starting structure."]}, "run_times": {"this_property": ["r²SCAN single point with electric field gradients (11 atoms, 175 k-points): 28 s on 4 vCPUs (AMD EPYC).", "r²SCAN single point (11 atoms, 175 k-points): 44 s on 4 vCPUs (AMD EPYC).", "Together these used 4.8 vCPU-minutes."]}}